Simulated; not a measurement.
{"title": "A matched pair for the selective deposition of Ru: RuCpEt(CO)₂, with no inhibitor, on oxidised Co and on SiO₂", "precursor": "RuCpEt(CO)₂ [dicarbonyl(cyclopentadienyl)(ethyl)ruthenium]", "co-reactant": "H₂ [hydrogen]", "series": ["Selective deposition: RuCpEt(CO)₂ [dicarbonyl(cyclopentadienyl)(ethyl)ruthenium], with no inhibitor, on two surfaces. The first is each member in turn, and the second is amorphous SiO₂ with 4.1 OH per nm²", "Selective deposition: each precursor, with no inhibitor, on two surfaces. The first is wurtzite CoO(0001) with 5.7 bridging OH per nm² (a model of cobalt's native oxide), and the second is amorphous SiO₂ with 4.1 OH per nm²"], "method": "Plane-wave PAW DFT, on periodic slabs. Learned potentials quenched any glass and proposed the poses and paths, and r²SCAN+rVV10 refined the lowest, so it gives the structures, bond lengths and charges. The other functionals' energies are single points on those structures, with hybrids only where the slab has a gap. A lower pose or path may exist, and only a few sorts of first reaction were searched.", "known_errors": "Such calculations failed our test of whether they predict a measured selectivity. A kinetic rule, which we fixed beforehand, turned their energies into a call of growth on one surface, on the other, or with no selectivity. It was right for 22 of 50 published cases (44%), where always saying “no selectivity” is right for 25. Of the 25 selective cases it got 6 and had 3 backwards, and it called 9 of the other 25 selective. Where all the functionals agreed it was right for 19 of 38. On 24 further cases it got 11, as does that same guess. This tests the slabs, the energies and that rule together, and says nothing of any one energy's accuracy. The simpler comparisons of rates that are given here weren't tested themselves, and neither they nor the methods' agreement should be read as a forecast of whether or where a film grows. Each surface is one small, ideal patch, which is taken to stay as it is. A rate is that of the most reactive site that was found, however scarce, so a face with few such sites can seem as reactive as one with many. Steps, grain boundaries, dirt, later reactions, the precursor's decomposition in the gas and the growth of nuclei are left out, so a ratio of first steps' rates isn't a film's selectivity. This method's transition states missed our check against measurements: r²SCAN+rVV10 put 18 of 19, mostly of small molecules on silicon and metals, lower against the gas than experiments do, and was off by 0.38 eV on average (76% of their mean size, or 3.7 decades in a rate at 250 °C), and rev-vdW-DF2 by 0.30 eV (59%). A second check judged r²SCAN+rVV10's mean errors by pass marks that we fixed beforehand. Its measurements are mostly of small molecules, and its desorptions mostly of weakly bound ones, near 200 K. The 55 free-energy barriers to desorption from metals were 22% off, mostly too high, which passes, but is no better than guessing one value for all (rev-vdW-DF2 was 30% off, mostly too low, and misses). Without Au and Ag r²SCAN+rVV10's error is 32%, which would miss. The 31 on bare oxides and graphite were 18% off, which passes (rev-vdW-DF2 was 29% off, and misses). The 20 prefactors of desorption were 1.5 decades off, mostly too high, which only just passes, but is no better than guessing one value for all. The 16 free-energy barriers to a first reaction on metals were 26% off, mostly too low, which misses (rev-vdW-DF2 was 26% off, mostly too low, and misses). The 14 free-energy barriers to a layer's decomposition on metals were 51% off, mostly too high, which misses, and is no better than guessing one value for all (rev-vdW-DF2 was 50% off, and misses). The worst was four times too high, in a perfect layer that left its fragments no free site, and 3 more layers gave no value. The 10 chances that a precursor reacts at a collision were 4.2 decades off, too high in 8, which misses, and is no better than guessing one value for all (rev-vdW-DF2 was 4.0 decades off, too high in 8, and misses). About half of those references are our estimates from the dose that saturates a face, whereas the calculation is for its best site. The 12 chances that H₂ or CH₄ reacts at a collision with a metal were 1.6 decades off, too high in 12, which passes (rev-vdW-DF2 was 1.0 decades off, too high in 10, and passes). The 43 full layers' densities were 27% off, which misses. On metals the outcome was right for 42 of 43 molecules that react on heating, and 18 of 27 that leave whole, which misses. Another 5 of its slowest cases hadn't ended. No rate was checked for a precursor of Mo, Ru or Hf, on a native oxide, or for any precursor on a layer. On the cobalt oxide, rev-vdW-DF2 and optB88-vdW nearly close the slab's gap (to 0.1 and 0.2 eV, against 0.9 in r²SCAN+rVV10 and 2.6 in HSE06-D3(BJ)), so their values there deserve less trust. For two layers' loss by heat they put the products 0.4 to 1.1 eV (18 to 36%) below r²SCAN+rVV10's, where HSE06-D3(BJ) put them 0.3 eV above. The SiO₂ slab isn't in its lowest form. The values here count from the slab as it was prepared, unless they say otherwise.", "definitions": "Energies are electronic ones, in eV, with no zero-point term. A binding energy, a top and a reaction energy count from the surface and the molecule apart, and are negative where they lie lower. A reaction's top is its highest saddle, or what stands in for one, and its products may lie higher still. Its barrier is that top above the whole molecule's bound state, as it's given. No barrier was searched between that state and the gas or a path's start, so the desorption barrier is taken as the binding's size. A reaction's values are those of the site where its path was followed, and its product may lie lower at another. A table of the fastest reaction's rates takes each method's own fastest at each temperature. A star marks what is bound to the surface, and ·H a molecule or ligand that has taken up a hydrogen.", "rates": {"about": "Rates are by transition-state theory, from each named method's energies on r²SCAN+rVV10's structures, with a value for each temperature. The spread is the range of the methods' logarithms. rev-vdW-DF2 and optB88-vdW are close kin, so their agreement shows little. Gases are ideal, with their translation, rigid rotation, symmetry number and spin. Calculated vibrations are r²SCAN+rVV10's harmonic ones, of the whole molecule and of the surface's light atoms that it engages. A small imaginary one counts as real, and any under 50 cm⁻¹ is raised to that. Estimated vibrations come from a rule of ours, which turns a gas's rigid motions into soft vibrations and is fitted to calculated ones, so their prefactors are only typical ones. On 919 calculated states, most of them outside that fit, it misses the free energy's thermal part by 12% on average (about 13-fold in a rate at 280 °C), and by far more with bulky ligands, so it's shifted to match a like calculated state where there is one. Where H₂ meets a precursor's fragment, the estimate for a top or an added product is instead the median of the like calculated ones, which misses those by 7% on average. Every site is taken to cover 0.2 nm², to match the calculated one, to ignore its neighbours and to trap each molecule that strikes it while it's empty. Desorption follows from that by detailed balance. “At once” marks a constant over kT/h, about 10¹³ s⁻¹, where this theory fails and no spread is given. A reaction's rate is how fast an unreacted site is converted for good, if that were its only reaction. A product can fall back until its by-product leaves, or until a further step uses it up, which is assumed to take a second. Only the time that a site spends unreacted is counted, so a rate can exceed that step's. The rate includes the wait for a molecule, so it can't exceed the collisions, and methods that all reach that limit may still differ on the barrier. Tunnelling, other conformers and a weakly bound molecule's free gliding are left out, so the spread isn't the whole error. These are single steps on an ideal face, and not rates of growth.", "celsius": [150, 250, 350], "pressures_Pa": {"precursor": 10, "co-reactant": 100}}, "surfaces": {"oxidised Co": {"is": "wurtzite CoO(0001) with 5.7 bridging OH per nm² (a model of cobalt's native oxide)", "note": "A real native oxide is disordered, has the metal beneath it, and is closer to Co(OH)₂ and rock-salt CoO, whose Co has six bonds. Wurtzite stands in for those because a rock-salt slab had several orbital states within about 0.1 eV, between which repeated runs differed. No Hubbard U is applied to Co.", "slab's_band_edges_from_the_vacuum_eV": {"r²SCAN+rVV10": {"highest_filled": -4.19, "lowest_empty": -3.25}, "HSE06-D3(BJ)": {"highest_filled": -5.26, "lowest_empty": -2.65}}}, "SiO₂": {"is": "amorphous SiO₂ with 4.1 OH per nm²", "note": "This is one patch of 1.5 nm² of one glass, whose sites differ from each other and from other patches'. It has strained small rings, and hollows about 5 Å deep.", "slab's_band_edges_from_the_vacuum_eV": {"r²SCAN+rVV10": {"highest_filled": -8.15, "lowest_empty": -1.93}, "HSE06-D3(BJ)": {"highest_filled": -9.09, "lowest_empty": -1.75}}}}, "precursor_on_the_clean_surfaces": {"SiO₂": {"cell": "1.45 nm², 101 atoms before the gas, 1×1 k-points and 540 eV", "doubts": ["Some of these results are doubtful; see the notes after them."], "whole_molecule": {"held_by": "2 hydrogen bonds between its O and the face's H", "shortest_distances_Å": {"its O to the face's H": 1.78}, "bader_charge_of_the_bound_molecule_e": 0.03, "binding_energy_eV": {"r²SCAN+rVV10": -1.08, "rev-vdW-DF2": -0.96, "optB88-vdW": -1.32, "HSE06-D3(BJ)": -1.16, "ωB97M-V": -1.03, "spread": "0.36 eV (33%)"}, "vibrations": "calculated", "desorption": {"log10_prefactor_per_second_at_250_C": 19.2, "log10_rate_constant_per_second": {"r²SCAN+rVV10": [7.8, 10.0, 11.4], "rev-vdW-DF2": [9.1, 11.1, 12.4], "optB88-vdW": [4.9, 7.6, 9.5], "HSE06-D3(BJ)": [6.8, 9.2, 10.8], "ωB97M-V": [8.3, 10.4, 11.8], "spread": [4.2, 3.5, 2.9]}}}, "fastest_reaction_by_r²SCAN+rVV10_at_250_C": {"equation": "O–H* + RuCpEt(CO)₂ → O–Ru(C₅H₅)(CO)₂* + C₂H₆", "doubts": ["Its top is the highest structure on the lowest way through all that DFT's search calculated, and may be no true saddle.", "Some of these results are doubtful; see the notes after them."], "sort": "exchange of its Et with the face's O–H", "lengths_at_its_top_Å": {"O–H, parting": 1.42, "Ru–C, parting": 2.34, "H–C, forming": 1.39, "Ru–O, forming": 3.1}, "barrier_eV": {"r²SCAN+rVV10": 1.19, "rev-vdW-DF2": 1.11, "optB88-vdW": 1.16, "HSE06-D3(BJ)": 1.22, "ωB97M-V": 1.09, "spread": "0.13 eV (11%)"}, "top_eV": {"r²SCAN+rVV10": 0.11, "rev-vdW-DF2": 0.14, "optB88-vdW": -0.16, "HSE06-D3(BJ)": 0.06, "ωB97M-V": 0.06, "spread": "0.30 eV (273%)"}, "reaction_energy_with_the_by_product_in_the_gas_eV": {"r²SCAN+rVV10": -1.17, "rev-vdW-DF2": -1.12, "optB88-vdW": -1.42, "HSE06-D3(BJ)": -1.27, "ωB97M-V": -1.4, "spread": "0.30 eV (26%)"}, "desorption_barrier_of_the_by_product_eV": {"r²SCAN+rVV10": 0.19, "rev-vdW-DF2": 0.16, "optB88-vdW": 0.24, "HSE06-D3(BJ)": 0.19, "ωB97M-V": 0.19, "spread": "0.08 eV (42%)"}, "vibrations": "calculated", "log10_prefactor_per_second_at_250_C": 14.1, "notes_on_the_results": {"doubts": ["An approximate top stands in for its transition state, so its rate is rough."]}}, "other_reactions": [{"equation": "O–H* + RuCpEt(CO)₂ → O–RuEt(CO)₂* + CpH", "doubts": ["Some of these results are doubtful; see the notes after them."], "r²SCAN+rVV10": {"top_eV": 0.49, "reaction_energy_with_the_by_product_in_the_gas_eV": 1.08, "the_same_with_the_product_settled_to_a_lower_form_which_the_rates_do_not_use_eV": 0.85}, "notes_on_the_results": {"doubts": ["Its rate has the by-product leave before the product takes its settled form, which has more bonds to the face. If the two go together, the reaction may last more readily than its rate says, by up to 2.1 decades in r²SCAN+rVV10 at 250 °C."]}}, {"equation": "RuCpEt(CO)₂ → Ru(C₅H₅)Et(CO)* + CO", "r²SCAN+rVV10": {"top_eV": 1.34, "reaction_energy_with_the_by_product_in_the_gas_eV": 1.46, "the_same_with_the_product_settled_to_a_lower_form_which_the_rates_do_not_use_eV": 1.31}}], "notes_on_the_results": {"doubts": ["D3's coefficients for Ru switch near these structures, by a step of about 0.08 eV for each such atom, so HSE06-D3(BJ)'s values are less sure."]}}}, "co_reactant_on_the_clean_surface": {"oxidised Co": {"cell": "1.40 nm², 120 atoms before the gas, 1×1 k-points and 540 eV", "whole_molecule": {"held_by": "no bond or hydrogen bond, going by distances", "shortest_distances_Å": {"its H to the face's Co": 2.86}, "bader_charge_of_the_bound_molecule_e": -0.01, "binding_energy_eV": {"r²SCAN+rVV10": -0.11, "rev-vdW-DF2": -0.05, "optB88-vdW": -0.08, "HSE06-D3(BJ)": -0.12, "spread": "0.07 eV (64%)"}, "vibrations": "calculated", "desorption": {"log10_rate_constant_per_second": {"r²SCAN+rVV10": [12.8, 12.9, 12.9], "rev-vdW-DF2": ["at once", "at once", "at once"], "optB88-vdW": ["at once", "at once", 13.1], "HSE06-D3(BJ)": [12.7, 12.8, 12.8]}}}, "fastest_reaction_by_r²SCAN+rVV10_at_250_C": {"equation": "OH* + H₂ → H* + H₂O (one of its paths)", "doubts": ["Some of these results are doubtful; see the notes after them."], "sort": "condensation of its H–H with the face's O–H group", "lengths_at_its_top_Å": {"H–H, parting": 0.81, "H–O, forming": 1.74, "Co–H, forming": 1.81}, "barrier_eV": {"r²SCAN+rVV10": 0.41, "rev-vdW-DF2": 0.33, "optB88-vdW": 0.36, "HSE06-D3(BJ)": 0.44, "spread": "0.11 eV (27%)"}, "top_eV": {"r²SCAN+rVV10": 0.3, "rev-vdW-DF2": 0.28, "optB88-vdW": 0.28, "HSE06-D3(BJ)": 0.32, "spread": "0.04 eV (13%)"}, "reaction_energy_with_the_by_product_in_the_gas_eV": {"r²SCAN+rVV10": 0.99, "rev-vdW-DF2": 0.51, "optB88-vdW": 0.64, "HSE06-D3(BJ)": 0.97, "spread": "0.48 eV (48%)"}, "desorption_barrier_of_the_by_product_eV": {"r²SCAN+rVV10": 1.15, "rev-vdW-DF2": 0.73, "optB88-vdW": 0.81, "HSE06-D3(BJ)": 1.19, "spread": "0.46 eV (40%)"}, "vibrations": "calculated and estimated", "notes_on_the_results": {"doubts": ["Its top has no imaginary vibration among the atoms that were moved, so it's very flat, or needs more of the face to move."]}}, "log10_rate_of_the_fastest_reaction_per_site_per_second": {"r²SCAN+rVV10": [-5.0, -2.7, -1.1], "rev-vdW-DF2": [-0.1, 0.9], "optB88-vdW": [-0.9, 0.5, 1.3], "HSE06-D3(BJ)": [-4.8, -2.5, -1.0]}, "other_reactions": [{"equation": "H₂ → H* + H*", "r²SCAN+rVV10": {"top_eV": 0.29, "reaction_energy_eV": -0.16}, "notes_on_the_results": {"doubts": ["At 250 °C its product mostly falls back."]}}, {"equation": "OH* + H₂ → H* + H₂O (one of its paths)", "doubts": ["Some of these results are doubtful; see the notes after them."], "r²SCAN+rVV10": {"top_eV": 0.2, "reaction_energy_with_the_by_product_in_the_gas_eV": 1.33, "the_same_with_the_product_settled_to_a_lower_form_which_the_rates_do_not_use_eV": 0.99}, "notes_on_the_results": {"doubts": ["Its rate has the by-product leave before the product takes its settled form. If the two go together, the reaction may last more readily than its rate says, by up to 3.2 decades in r²SCAN+rVV10 at 250 °C."]}}]}}, "co_reactant_on_what_the_precursor_leaves_at_250_C": {"oxidised Co": {"the_fragment": "It's the product of O–H* + RuCpEt(CO)₂ → O–RuEt(CO)₂* + CpH. The fragment is taken as given. By r²SCAN+rVV10 at 250 °C and 10 Pa it forms at 10^-5.9 s⁻¹ for each site. An atom that is called the face's may be the fragment's.", "cell": "1.40 nm², 131 atoms before the gas, 1×1 k-points and 540 eV", "whole_molecule": {"held_by": "no bond or hydrogen bond, going by distances", "shortest_distances_Å": {"its H to the face's Co": 2.71}, "bader_charge_of_the_bound_molecule_e": -0.01, "binding_energy_eV": {"r²SCAN+rVV10": -0.12, "rev-vdW-DF2": -0.06, "optB88-vdW": -0.09, "HSE06-D3(BJ)": -0.14, "spread": "0.08 eV (67%)"}, "vibrations": "calculated", "desorption": {"log10_prefactor_per_second_at_250_C": 13.1, "log10_rate_constant_per_second": {"r²SCAN+rVV10": [12.7, 12.8, 12.8], "rev-vdW-DF2": ["at once", "at once", "at once"], "optB88-vdW": ["at once", "at once", 13.1], "HSE06-D3(BJ)": [12.5, 12.6, 12.7]}}}, "fastest_reaction_by_r²SCAN+rVV10_at_250_C": {"equation": "RuEt(CO)₂* + H₂ → RuH(CO)₂* + C₂H₆", "doubts": ["Some of these results are doubtful; see the notes after them."], "sort": "transfer of its hydrogen to the fragment's Et", "lengths_at_its_top_Å": {"H–H, parting": 1.1, "Ru–C, parting": 2.26, "H–C, forming": 1.67, "Ru–H, forming": 1.66}, "barrier_eV": {"r²SCAN+rVV10": 0.81, "rev-vdW-DF2": 0.93, "optB88-vdW": 1.0, "HSE06-D3(BJ)": 0.51, "spread": "0.49 eV (60%)"}, "top_eV": {"r²SCAN+rVV10": 0.69, "rev-vdW-DF2": 0.87, "optB88-vdW": 0.91, "HSE06-D3(BJ)": 0.38, "spread": "0.53 eV (77%)"}, "reaction_energy_with_the_by_product_in_the_gas_eV": {"r²SCAN+rVV10": -0.58, "rev-vdW-DF2": -0.53, "optB88-vdW": -0.46, "HSE06-D3(BJ)": -0.74, "spread": "0.28 eV (48%)"}, "desorption_barrier_of_the_by_product_eV": {"r²SCAN+rVV10": 0.33, "rev-vdW-DF2": 0.22, "optB88-vdW": 0.33, "HSE06-D3(BJ)": 0.31, "spread": "0.11 eV (33%)"}, "vibrations": "calculated", "log10_prefactor_per_second_at_250_C": 10.6, "notes_on_the_results": {"doubts": ["A stretch of its way has no located saddle, and a higher one may lie there."]}}, "log10_rate_of_the_fastest_reaction_per_site_per_second": {"r²SCAN+rVV10": [-5.3, -3.6, -2.5], "rev-vdW-DF2": [-7.4, -5.3, -3.9], "optB88-vdW": [-7.9, -5.7, -4.2], "HSE06-D3(BJ)": [-0.6, 0.1]}}, "SiO₂": {"the_fragment": "It's the product of O–H* + RuCpEt(CO)₂ → O–Ru(C₅H₅)(CO)₂* + C₂H₆. The fragment is taken as given. By r²SCAN+rVV10 at 250 °C and 10 Pa it forms at 10^-2.0 s⁻¹ for each site. That first reaction has doubts of its own. An atom that is called the face's may be the fragment's.", "cell": "1.45 nm², 115 atoms before the gas, 1×1 k-points and 540 eV", "whole_molecule": {"held_by": "no bond or hydrogen bond, going by distances", "shortest_distances_Å": {"its H to the face's H": 2.19}, "bader_charge_of_the_bound_molecule_e": 0.01, "binding_energy_eV": {"r²SCAN+rVV10": -0.1, "rev-vdW-DF2": -0.09, "optB88-vdW": -0.11, "HSE06-D3(BJ)": -0.11, "ωB97M-V": -0.1, "spread": "0.02 eV (20%)"}, "vibrations": "calculated", "desorption": {"log10_rate_constant_per_second": {"r²SCAN+rVV10": ["at once", "at once", "at once"], "rev-vdW-DF2": ["at once", "at once", "at once"], "optB88-vdW": ["at once", "at once", 13.1], "HSE06-D3(BJ)": ["at once", "at once", 13.1], "ωB97M-V": ["at once", "at once", "at once"]}}}, "fastest_reaction_by_r²SCAN+rVV10_at_250_C": {"equation": "Ru(C₅H₅)(CO)₂* + H₂ → RuH(C₅H₅)(CO)₂* + H*, with that H on an atom that held the fragment, and then RuC₇H₆O₂ leaves to the gas", "doubts": ["Some of these results are doubtful; see the notes after them."], "sort": "scission of its H–H bond across the fragment's bond to the face", "lengths_at_its_top_Å": {"H–H, parting": 0.76, "H–O, forming": 2.11, "Ru–H, forming": 2.37}, "barrier_eV": {"r²SCAN+rVV10": 1.15, "rev-vdW-DF2": 1.13, "optB88-vdW": 1.13, "HSE06-D3(BJ)": 1.19, "ωB97M-V": 1.19, "spread": "0.06 eV (5%)"}, "top_eV": {"r²SCAN+rVV10": 1.06, "rev-vdW-DF2": 1.04, "optB88-vdW": 1.02, "HSE06-D3(BJ)": 1.08, "ωB97M-V": 1.09, "spread": "0.07 eV (7%)"}, "reaction_energy_with_the_by_product_in_the_gas_eV": {"r²SCAN+rVV10": 0.25, "rev-vdW-DF2": 0.29, "optB88-vdW": 0.64, "HSE06-D3(BJ)": 0.24, "ωB97M-V": 0.35, "spread": "0.40 eV (160%)"}, "desorption_barrier_of_the_by_product_eV": {"r²SCAN+rVV10": 0.9, "rev-vdW-DF2": 0.83, "optB88-vdW": 1.1, "HSE06-D3(BJ)": 1.02, "ωB97M-V": 0.96, "spread": "0.27 eV (30%)"}, "vibrations": "calculated", "log10_prefactor_per_second_at_250_C": 12.0, "notes_on_the_results": {"doubts": ["Its by-product was taken away and the rest relaxed. A short scan of any bond that held it met nothing harder than the reaction itself, but no saddle was searched for, so the rate is an upper limit."]}}, "log10_rate_of_the_fastest_reaction_per_site_per_second": {"r²SCAN+rVV10": [-8.7, -6.1, -4.4], "rev-vdW-DF2": [-8.5, -6.0, -4.2], "optB88-vdW": [-8.3, -5.8, -4.1], "HSE06-D3(BJ)": [-8.9, -6.3, -4.5], "ωB97M-V": [-9.0, -6.4, -4.6], "spread": [0.7, 0.6, 0.5]}, "other_reactions": [{"equation": "Ru(C₅H₅)(CO)₂* + H₂ → RuH(CO)₂* + CpH", "r²SCAN+rVV10": {"top_eV": 1.81, "reaction_energy_with_the_by_product_in_the_gas_eV": 1.3}, "notes_on_the_results": {"doubts": ["At its path's end the fragment's metal has lost its last bond to the face, which the equation doesn't show."]}}]}}, "run_times": {"about": "Measured hours of all the calculations that this pair draws on, most of which other records share. A card is a GPU.", "programs": ["dft", "dft", "PET-MAD-S 1.6.0", "PET-OMat-S 1.0.0", "simple-dftd3 1.7"], "r²SCAN+rVV10": {"core_hours": 2220.1, "card_hours": 1.74}, "rev-vdW-DF2": {"core_hours": 89.43}, "optB88-vdW": {"core_hours": 66.53}, "HSE06-D3(BJ)": {"core_hours": 235.95, "card_hours": 0.29}, "ωB97M-V": {"core_hours": 4.29, "card_hours": 0.27}, "searches, and other runs": {"core_hours": 381.24, "card_hours": 0.49}}}